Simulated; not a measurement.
{"formula": "CrRh4Al3", "space_group": "Pmmm", "property": "Bader charges", "method": {"name": "r²SCAN, with Bader's analysis of the density", "program": "our DFT code", "known_error": "In our tests on over 100 crystals, our DFT code's and VASP's mean charges of an element differed by 0.01 e in the median, and by about 0.3 e at most, in perchlorates, where our DFT code's match a calculation with all the electrons."}, "notes": ["Sites are numbered by element in the order of the structure's list, and are given only where an element's atoms differ by 0.05 e or more.", "A Bader charge is not an oxidation state: in a salt it's usually smaller, and in an alloy it also counts how the atoms share the space.", "Our own script averages the atoms' charges, and gives any maximum of the density on a bond between two like atoms of a non-metal or metalloid to those atoms.", "Electrons between the atoms, as in an electride, count as an atom's unless the density has a maximum there.", "The remaining notes are on the crystal's structure and ground state.", "r²SCAN puts the magnetic metals Cr, Fe and Co too low in energy beside many of their compounds, so one that has been made can seem unstable, most of all where that element is among its competing phases.", "r²SCAN can give a metal moments that are too large, or that the real one lacks, and can choose the wrong order."], "structure": {"cell": {"a": 2.987, "b": 4.234, "c": 8.468}, "sites": [["Cr", "1a", 0, 0, 0], ["Rh", "1f", 0.5, 0.5, 0], ["Rh", "1h", 0.5, 0.5, 0.5], ["Rh", "2s", 0.5, 0, 0.2555], ["Al", "1c", 0, 0, 0.5], ["Al", "2r", 0, 0.5, 0.2478]], "relaxed_in": "r²SCAN", "starting_structure": "a calculated one from the Alexandria database"}, "values": {"mean_charges_e": {"Cr": 0.92, "Rh": -1.76, "Al": 2.04}, "charges_of_unlike_sites_e": {"Rh1": -1.52, "Rh2": -1.94, "Rh3": -1.79, "Al1": 2.08, "Al2": 2.02}, "mean_basin_volumes_Å3": {"Cr": 9.9, "Rh": 20.4, "Al": 5.2}}, "ground_state": {"method": "r²SCAN", "program": "our DFT code", "energy_above_hull_meV_per_atom": 4, "magnetic_order": "antiferromagnetic"}, "run_times": {"this_property": ["Our DFT code, r²SCAN single point with Bader charges (16 atoms, 420 k-points, spin-polarised): 26 s on 16 vCPUs (AMD EPYC)."]}}